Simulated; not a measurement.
{"fragment": "NbI2", "formula": "NbI2", "face": "NbSi₂(10-12)", "about": "Part of a network of reactions for the thermal atomic layer deposition of NbSi2 on itself. The slab was cut from the crystal at rev-vdW-DF2's lattice (a = 4.810, c = 6.607 Å), and is 7.6 Å thick, with its lowest 52% of atoms held and Si outermost. In rev-vdW-DF2 it had the lowest surface energy, by only 1 to 3%, of 24 endings of 6 low-index faces that aren't polar, each in its smallest cell, at chemical potentials midway between those of the film's equilibria with its two neighbouring solids. In rev-vdW-DF2's tests of this slab with Cl, CO and an adatom, a finer k-mesh than the energies' moved an energy of adsorption by up to 0.006 eV (0.5%), a wider cell (where the site was the same) by 0.01 eV (1.0%), and more held layers by 0.03 eV (2.5%), where the percentages are of those energies' mean size.", "method": "Plane-wave PAW DFT. rev-vdW-DF2 made the structures and vibrations, from starts that learned potentials proposed, and r²SCAN+rVV10, optB88-vdW and RPBE are single points on those structures. optB88-vdW is close kin to rev-vdW-DF2, so their agreement shows little, and RPBE has no dispersion, so it binds large fragments too weakly. A star marks what is adsorbed. Each fragment is alone in its cell on a clean face, where a film that grows is crowded and rough. Energies are electronic, with no zero-point energy unless they say so. The slab is Nb27Si60, with its lowest 45 atoms held, in a cell of 1.53 nm² by 25 Å, with a dipole correction. Its k-mesh is 2×2 shifted for structures and 3×3 shifted for energies, which are extrapolated from a Gaussian smearing of 0.2 eV. Each energy had a search for lower electronic states. rev-vdW-DF2's also tested for a magnet, and the other methods have spin only where it found one. Free molecules and solids were relaxed in rev-vdW-DF2 too, in cells and meshes of their own, and each method has one cutoff for them and the slab. Atoms count as bonded within 1.22 times the sum of their covalent radii plus 0.1 Å, and hollows of different stacking aren't told apart. Wavenumbers are with the slab held still, so by the reduced mass the stretch of a bond to one of its atoms is too low, by up to about half where that atom is much the lighter.", "search": "The learned potential PET-MAD relaxed 112 starts, which were made by docking it at random sites. It then tried 64 changes to the lowest. Another learned potential relaxed 144 more starts. DFT relaxed 5 of the proposed structures.", "known_errors": ["Against 9 binding energies of H, O and small molecules on Ru, Rh and Ir, derived from measurements, the mean absolute error was 0.33 eV (29% of the mean size) in rev-vdW-DF2, 0.49 (43%) in r²SCAN+rVV10, 0.33 (29%) in optB88-vdW and 0.29 (25%) in RPBE. In rev-vdW-DF2, all of them were too strong. RPBE's error is mostly that of NH₃ and two alkanes, which it binds too weakly or not at all. In rev-vdW-DF2, 7 differences between them of over 0.2 eV (0.61 on average) were 25% off, and 100% had the right sign. So rev-vdW-DF2 missed our pass mark (0.2 eV and 25%, with differences under 50% off and 85% right in sign). Trends between faces are barely tested. No measured case had a halogen, a precursor or a large ligand, or was on Mo or a compound.", "In all 26 whole reactions that were checked against tabulated enthalpies (of metal halides, carbonyls and RuO₄), all four methods put the way from the gaseous precursor to the film too far uphill, by a mean 1.6 to 1.9 eV a molecule (47% to 57% of the mean size). Their spread doesn't show this error, and how it's shared among the steps is unknown.", "A random 75 early fragments were searched again, about three times as hard and from another seed. In rev-vdW-DF2 that found a state over 0.1 eV lower (3% of a mean formation energy) in 6 of them, by at most 0.8 eV. The larger ones among them had had about 50 to 65 starts on PET-MAD, where later ones have 112."], "first_starts_that_became_something_else_on_PET-MAD": {"NbI* + I*": 6}, "formation_energy_eV": {"reaction": "Nb(solid) + 2 HI(g) → NbI2* + H2(g)", "rev-vdW-DF2": -3.87, "r²SCAN+rVV10": -4.1, "optB88-vdW": -3.87, "RPBE": -2.78, "range": "1.32 eV, 36% of their mean size (0.23 eV without RPBE)", "signs": "agree"}, "in_rev-vdW-DF2": {"bonded": "Nb to 3 Nb and 3 Si; I to 2 Nb; I to 1 Nb", "bonds_to_the_slab_Å": {"Nb1–Si(s)": [2.5, 2.54, 2.6], "Nb1–Nb(s)": [2.82, 3.04, 3.1], "I2–Nb(s)": [2.96, 3.0], "I3–Nb(s)": [2.99]}, "own_bonds_Å": {"Nb1–I2": 2.84, "Nb1–I3": 2.86}, "bader_charge_e": -0.08, "bader_charges_e": {"Nb1": 0.8, "I2": -0.43, "I3": -0.45}, "work_function_eV": {"clean": 4.98, "with_it": 4.71}, "d_band_centre_of_the_bonded_atoms_when_clean_eV": 0.61, "largest_move_of_a_slab_atom_Å": 1.57, "wavenumbers_cm-1": "45 61 76 86 99 106 172 189 223", "poses_and_their_eV_above_it_on_the_structures_mesh": [["Nb to 3 Nb and 3 Si; I to 2 Nb; I to 1 Nb", 0.0], ["Nb to 2 Nb and 4 Si; I to 1 Nb (×2)", 0.21], ["Nb to 2 Nb and 4 Si; I to 1 Nb", 0.21], ["Nb to 2 Nb and 5 Si; I to 1 Nb", 0.24]], "structure_Å": "Nb1 0.00 0.00 0.40; I2 -0.20 2.73 1.14; I3 2.09 -0.54 2.27; Si(s) 0.50 -0.61 -2.02; Nb(s) 1.38 1.86 -1.21; Nb(s) -1.90 -1.80 -1.25; Nb(s) 2.68 -1.02 -0.62; Si(s) -2.53 0.36 -0.04; Si(s) 0.27 -2.47 0.09; Nb(s) -1.67 2.94 -1.46"}, "notes_on_the_results": {"doubts": ["It moves an atom of the slab by 1.57 Å, so it doesn't simply lie on the face as that was cut."]}, "run_times": ["a search for a fragment's poses with the learned potential PET-MAD (90 atoms): 558 s on 16 vCPUs (AMD EPYC).", "relaxations with a learned potential, and not DFT (90 atoms): 9 s on one shared H100.", "rev-vdW-DF2 relaxation of a slab, 6 runs (87 to 90 atoms): 33 to 1,188 s each on 16 vCPUs (AMD EPYC, Intel Xeon).", "rev-vdW-DF2 single point on a slab, with a search for lower electronic states, 3 runs (87 to 90 atoms): 16 to 200 s each on 16 vCPUs (AMD EPYC).", "r²SCAN+rVV10 single point on a slab, with a search for lower electronic states, 2 runs (87 to 90 atoms): 89 to 149 s each on 16 vCPUs (AMD EPYC).", "optB88-vdW single point on a slab, with a search for lower electronic states, 2 runs (87 to 90 atoms): 48 to 50 s each on 16 vCPUs (AMD EPYC).", "RPBE single point on a slab, with a search for lower electronic states, 2 runs (87 to 90 atoms): 24 to 31 s each on 16 vCPUs (AMD EPYC).", "rev-vdW-DF2 force constants of an adsorbate by finite differences in the DFT code (90 atoms): 292 s on 16 vCPUs (AMD EPYC)."]}